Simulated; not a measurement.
{"series": "Dopants on 2.08% of the S sites of 2H-MoS₂ (7.7×10²⁰ cm⁻³)", "what_changes": "the dopant", "about": "These values are gathered from the members' own records, and the series may have further members that aren't given here. A pair of members is compared in the methods that have both. The methods disagree on it if two put it in opposite orders, each by more than any stated margin, and it's otherwise too close to tell if one is within that margin. Signs are counted likewise. A percentage is null where the mean size is within the margin. Agreement between methods doesn't show that they're right.", "quantities": [{"quantity": "free electrons for each dopant, with holes negative", "methods_and_checks": ["Plane-wave PAW calculations in VASP 6.6.1 (our patched build) of ordered supercells with the undoped lattice, on r²SCAN's structures (with rVV10 in a layered host), with no spin–orbit coupling. Our own script unfolds their bands onto the host's."], "members": [{"member": "C", "note": "In r²SCAN, TASK and LAK a band edge isn't well defined. In HSE06 other states lie between the host's edges, so the cell's own gap is narrower. In TASK the undoped host has a valley further into the gap than the edge that is followed.", "HSE06": 0.0, "r²SCAN": 0.0, "TASK": 0.0, "LAK": 0.0}, {"member": "N", "note": "In HSE06 its carriers are neither clearly free nor clearly bound. In HSE06 a band edge isn't well defined. In TASK the undoped host has a valley further into the gap than the edge that is followed. In r²SCAN, TASK and LAK it mixes so much with the band that its mass is rough.", "r²SCAN": -1.0, "TASK": -1.0, "LAK": -1.0}, {"member": "O", "note": "In HSE06, r²SCAN, TASK and LAK other states lie between the host's edges, so the cell's own gap is narrower. In TASK the undoped host has a valley further into the gap than the edge that is followed.", "HSE06": 0.0, "r²SCAN": 0.0, "TASK": 0.0, "LAK": 0.0}, {"member": "F", "note": "It lowers its site's symmetry to the point group m. Another site or form lies close, and the other methods might prefer it. In r²SCAN, TASK and LAK it has a moment. In r²SCAN, TASK and LAK other states lie between the host's edges, so the cell's own gap is narrower. In TASK the undoped host has a valley further into the gap than the edge that is followed.", "r²SCAN": 0.0, "TASK": 0.0, "LAK": 0.0}, {"member": "Si", "note": "In HSE06, r²SCAN, TASK and LAK a band edge isn't well defined. In TASK the undoped host has a valley further into the gap than the edge that is followed.", "HSE06": 0.0, "r²SCAN": 0.0, "TASK": 0.0, "LAK": 0.0}, {"member": "P", "note": "In TASK the undoped host has a valley further into the gap than the edge that is followed.", "HSE06": -1.0, "r²SCAN": -1.0, "TASK": -1.0, "LAK": -1.0}, {"member": "Cl", "note": "It lowers its site's symmetry to the point group m. Another site or form lies close, and the other methods might prefer it. In HSE06, r²SCAN, TASK and LAK it has a moment. In HSE06, r²SCAN, TASK and LAK other states lie between the host's edges, so the cell's own gap is narrower. In TASK the undoped host has a valley further into the gap than the edge that is followed.", "HSE06": 0.0, "r²SCAN": 0.0, "TASK": 0.0, "LAK": 0.0}, {"member": "Ge", "note": "In HSE06, r²SCAN, TASK and LAK a band edge isn't well defined. In TASK the undoped host has a valley further into the gap than the edge that is followed.", "HSE06": 0.0, "r²SCAN": 0.0, "TASK": 0.0, "LAK": 0.0}, {"member": "As", "note": "In TASK the undoped host has a valley further into the gap than the edge that is followed.", "HSE06": -1.0, "r²SCAN": -1.0, "TASK": -1.0, "LAK": -1.0}, {"member": "Se", "note": "In TASK a band edge isn't well defined. In TASK the undoped host has a valley further into the gap than the edge that is followed.", "HSE06": 0.0, "r²SCAN": 0.0, "TASK": 0.0, "LAK": 0.0}, {"member": "Br", "note": "Another site or form lies close, and the other methods might prefer it. In HSE06, r²SCAN, TASK and LAK it has a moment. In HSE06, r²SCAN and TASK its carriers are neither clearly free nor clearly bound. In TASK a band edge isn't well defined. In TASK the undoped host has a valley further into the gap than the edge that is followed.", "LAK": 0.0}, {"member": "Sb", "note": "In HSE06 its carriers are neither clearly free nor clearly bound. In TASK the undoped host has a valley further into the gap than the edge that is followed.", "r²SCAN": -1.0, "TASK": -1.0, "LAK": -1.0}, {"member": "Te", "note": "In TASK other states lie between the host's edges, so the cell's own gap is narrower. In TASK the undoped host has a valley further into the gap than the edge that is followed.", "HSE06": 0.0, "r²SCAN": 0.0, "TASK": 0.0, "LAK": 0.0}, {"member": "I", "note": "In HSE06, TASK and LAK it has a moment. In HSE06, r²SCAN, TASK and LAK its carriers are neither clearly free nor clearly bound. In TASK a band edge isn't well defined. In TASK the undoped host has a valley further into the gap than the edge that is followed."}], "agreement": {"margin": 0.15, "all methods": {"on_each_member's_sign": {"agree": 4, "disagree": 0, "too_close_to_tell": 8}, "on_each_pair's_order": {"agree": 32, "disagree": 0, "too_close_to_tell": 34}}, "r²SCAN against LAK": {"on_each_member's_sign": {"agree": 4, "disagree": 0, "too_close_to_tell": 8}, "on_each_pair's_order": {"agree": 32, "disagree": 0, "too_close_to_tell": 34}, "mean_difference": 0.0, "mean_absolute_difference_as_percent_of_the_mean_size": 0.0, "mean_absolute_difference_in_changes_between_members_as_percent_of_their_mean_size": 0.0}, "TASK against LAK": {"on_each_member's_sign": {"agree": 4, "disagree": 0, "too_close_to_tell": 8}, "on_each_pair's_order": {"agree": 32, "disagree": 0, "too_close_to_tell": 34}, "mean_difference": 0.0, "mean_absolute_difference_as_percent_of_the_mean_size": 0.0, "mean_absolute_difference_in_changes_between_members_as_percent_of_their_mean_size": 0.0}, "HSE06 against LAK": {"on_each_member's_sign": {"agree": 2, "disagree": 0, "too_close_to_tell": 7}, "on_each_pair's_order": {"agree": 14, "disagree": 0, "too_close_to_tell": 22}, "mean_difference": 0.0, "mean_absolute_difference_as_percent_of_the_mean_size": 0.0, "mean_absolute_difference_in_changes_between_members_as_percent_of_their_mean_size": 0.0}}}, {"quantity": "the gap between the cell's own filled and empty bands, at the undoped lattice, in eV", "methods_and_checks": ["Plane-wave PAW calculations in VASP 6.6.1 (our patched build) of ordered supercells with the undoped lattice, on r²SCAN's structures (with rVV10 in a layered host), with no spin–orbit coupling. Our own script unfolds their bands onto the host's. It's over the k-points that were run, and counts the dopant's own bands. It's negative where they overlap, and isn't given where the carriers are clearly free or a band is partly filled."], "members": [{"member": "C", "note": "In r²SCAN, TASK and LAK a band edge isn't well defined. In HSE06 other states lie between the host's edges, so the cell's own gap is narrower. In TASK the undoped host has a valley further into the gap than the edge that is followed.", "HSE06": 1.001, "r²SCAN": 0.614, "TASK": 0.663, "LAK": 0.637}, {"member": "N", "note": "In HSE06 its carriers are neither clearly free nor clearly bound. In HSE06 a band edge isn't well defined. In TASK the undoped host has a valley further into the gap than the edge that is followed. In r²SCAN, TASK and LAK it mixes so much with the band that its mass is rough."}, {"member": "O", "note": "In HSE06, r²SCAN, TASK and LAK other states lie between the host's edges, so the cell's own gap is narrower. In TASK the undoped host has a valley further into the gap than the edge that is followed.", "HSE06": 1.369, "r²SCAN": 0.977, "TASK": 1.038, "LAK": 1.003}, {"member": "F", "note": "It lowers its site's symmetry to the point group m. Another site or form lies close, and the other methods might prefer it. In r²SCAN, TASK and LAK it has a moment. In r²SCAN, TASK and LAK other states lie between the host's edges, so the cell's own gap is narrower. In TASK the undoped host has a valley further into the gap than the edge that is followed.", "r²SCAN": 0.628, "TASK": 0.635, "LAK": 0.742}, {"member": "Si", "note": "In HSE06, r²SCAN, TASK and LAK a band edge isn't well defined. In TASK the undoped host has a valley further into the gap than the edge that is followed.", "HSE06": 0.65, "r²SCAN": 0.323, "TASK": 0.384, "LAK": 0.353}, {"member": "P", "note": "In TASK the undoped host has a valley further into the gap than the edge that is followed."}, {"member": "Cl", "note": "It lowers its site's symmetry to the point group m. Another site or form lies close, and the other methods might prefer it. In HSE06, r²SCAN, TASK and LAK it has a moment. In HSE06, r²SCAN, TASK and LAK other states lie between the host's edges, so the cell's own gap is narrower. In TASK the undoped host has a valley further into the gap than the edge that is followed.", "HSE06": 0.832, "r²SCAN": 0.204, "TASK": 0.228, "LAK": 0.327}, {"member": "Ge", "note": "In HSE06, r²SCAN, TASK and LAK a band edge isn't well defined. In TASK the undoped host has a valley further into the gap than the edge that is followed.", "HSE06": 0.543, "r²SCAN": 0.246, "TASK": 0.284, "LAK": 0.269}, {"member": "As", "note": "In TASK the undoped host has a valley further into the gap than the edge that is followed."}, {"member": "Se", "note": "In TASK a band edge isn't well defined. In TASK the undoped host has a valley further into the gap than the edge that is followed.", "HSE06": 1.474, "r²SCAN": 1.019, "TASK": 1.138, "LAK": 1.071}, {"member": "Br", "note": "Another site or form lies close, and the other methods might prefer it. In HSE06, r²SCAN, TASK and LAK it has a moment. In HSE06, r²SCAN and TASK its carriers are neither clearly free nor clearly bound. In TASK a band edge isn't well defined. In TASK the undoped host has a valley further into the gap than the edge that is followed."}, {"member": "Sb", "note": "In HSE06 its carriers are neither clearly free nor clearly bound. In TASK the undoped host has a valley further into the gap than the edge that is followed."}, {"member": "Te", "note": "In TASK other states lie between the host's edges, so the cell's own gap is narrower. In TASK the undoped host has a valley further into the gap than the edge that is followed.", "HSE06": 1.42, "r²SCAN": 0.972, "TASK": 1.088, "LAK": 1.027}, {"member": "I", "note": "In HSE06, TASK and LAK it has a moment. In HSE06, r²SCAN, TASK and LAK its carriers are neither clearly free nor clearly bound. In TASK a band edge isn't well defined. In TASK the undoped host has a valley further into the gap than the edge that is followed."}], "agreement": {"margin": 0.01, "all methods": {"on_each_member's_sign": {"agree": 8, "disagree": 0}, "on_each_pair's_order": {"agree": 24, "disagree": 3, "too_close_to_tell": 1}}, "TASK against r²SCAN": {"on_each_member's_sign": {"agree": 8, "disagree": 0}, "on_each_pair's_order": {"agree": 26, "disagree": 1, "too_close_to_tell": 1}, "mean_difference": 0.0594, "mean_absolute_difference_as_percent_of_the_mean_size": 9.5, "mean_absolute_difference_in_changes_between_members_as_percent_of_their_mean_size": 11.7}, "LAK against r²SCAN": {"on_each_member's_sign": {"agree": 8, "disagree": 0}, "on_each_pair's_order": {"agree": 26, "disagree": 1, "too_close_to_tell": 1}, "mean_difference": 0.0557, "mean_absolute_difference_as_percent_of_the_mean_size": 9.0, "mean_absolute_difference_in_changes_between_members_as_percent_of_their_mean_size": 11.2}, "HSE06 against r²SCAN": {"on_each_member's_sign": {"agree": 7, "disagree": 0}, "on_each_pair's_order": {"agree": 18, "disagree": 2, "too_close_to_tell": 1}, "mean_difference": 0.419, "mean_absolute_difference_as_percent_of_the_mean_size": 67.4, "mean_absolute_difference_in_changes_between_members_as_percent_of_their_mean_size": 28.8}}}, {"quantity": "the change in the gap between the host's band edges, at the undoped lattice, in eV", "methods_and_checks": ["Plane-wave PAW calculations in VASP 6.6.1 (our patched build) of ordered supercells with the undoped lattice, on r²SCAN's structures (with rVV10 in a layered host), with no spin–orbit coupling. Our own script unfolds their bands onto the host's. None of these functionals has the carriers' dynamical screening, which narrows a real doped crystal's gap, and only the hybrid has part of their exchange. The gap's narrowing by carriers missed our check: for Si in β-Ga₂O₃ and Zn in GaAs, HSE06 gave only about 12% of that inferred from measurements, and the meta-GGAs about 5%. It missed our check on the differences between one host's dopants. The array's shape matters. For 147 dopants in two shapes of cell, scaled to one concentration, r²SCAN's change of gap differed by a median of 0.012 eV (28% of it), and for one in ten by over 0.04 eV, or more than its own size. The edges are the host's own, at Γ and at 0.53 of the way from Γ to K, and each is the mean of any states that the dopant splits, at one k-point of the cell. Its own states, a split-off one or another valley may lie further into the gap."], "members": [{"member": "C", "note": "In r²SCAN, TASK and LAK a band edge isn't well defined. In HSE06 other states lie between the host's edges, so the cell's own gap is narrower. In TASK the undoped host has a valley further into the gap than the edge that is followed.", "HSE06": 0.246}, {"member": "N", "note": "In HSE06 its carriers are neither clearly free nor clearly bound. In HSE06 a band edge isn't well defined. In TASK the undoped host has a valley further into the gap than the edge that is followed. In r²SCAN, TASK and LAK it mixes so much with the band that its mass is rough.", "r²SCAN": -0.103, "TASK": -0.122, "LAK": -0.107}, {"member": "O", "note": "In HSE06, r²SCAN, TASK and LAK other states lie between the host's edges, so the cell's own gap is narrower. In TASK the undoped host has a valley further into the gap than the edge that is followed.", "HSE06": 0.015, "r²SCAN": 0.013, "TASK": 0.009, "LAK": 0.011}, {"member": "F", "note": "It lowers its site's symmetry to the point group m. Another site or form lies close, and the other methods might prefer it. In r²SCAN, TASK and LAK it has a moment. In r²SCAN, TASK and LAK other states lie between the host's edges, so the cell's own gap is narrower. In TASK the undoped host has a valley further into the gap than the edge that is followed.", "r²SCAN": 0.009, "TASK": 0.02, "LAK": 0.017}, {"member": "Si", "note": "In HSE06, r²SCAN, TASK and LAK a band edge isn't well defined. In TASK the undoped host has a valley further into the gap than the edge that is followed."}, {"member": "P", "note": "In TASK the undoped host has a valley further into the gap than the edge that is followed.", "HSE06": -0.148, "r²SCAN": -0.074, "TASK": -0.089, "LAK": -0.076}, {"member": "Cl", "note": "It lowers its site's symmetry to the point group m. Another site or form lies close, and the other methods might prefer it. In HSE06, r²SCAN, TASK and LAK it has a moment. In HSE06, r²SCAN, TASK and LAK other states lie between the host's edges, so the cell's own gap is narrower. In TASK the undoped host has a valley further into the gap than the edge that is followed.", "HSE06": -0.013, "r²SCAN": -0.039, "TASK": 0.002, "LAK": -0.013}, {"member": "Ge", "note": "In HSE06, r²SCAN, TASK and LAK a band edge isn't well defined. In TASK the undoped host has a valley further into the gap than the edge that is followed."}, {"member": "As", "note": "In TASK the undoped host has a valley further into the gap than the edge that is followed.", "HSE06": -0.125, "r²SCAN": -0.059, "TASK": -0.074, "LAK": -0.064}, {"member": "Se", "note": "In TASK a band edge isn't well defined. In TASK the undoped host has a valley further into the gap than the edge that is followed.", "HSE06": -0.012, "r²SCAN": -0.009, "LAK": -0.008}, {"member": "Br", "note": "Another site or form lies close, and the other methods might prefer it. In HSE06, r²SCAN, TASK and LAK it has a moment. In HSE06, r²SCAN and TASK its carriers are neither clearly free nor clearly bound. In TASK a band edge isn't well defined. In TASK the undoped host has a valley further into the gap than the edge that is followed.", "HSE06": -0.017, "r²SCAN": -0.054, "LAK": -0.048}, {"member": "Sb", "note": "In HSE06 its carriers are neither clearly free nor clearly bound. In TASK the undoped host has a valley further into the gap than the edge that is followed.", "HSE06": -0.12, "r²SCAN": -0.072, "TASK": -0.092, "LAK": -0.085}, {"member": "Te", "note": "In TASK other states lie between the host's edges, so the cell's own gap is narrower. In TASK the undoped host has a valley further into the gap than the edge that is followed.", "HSE06": -0.043, "r²SCAN": -0.034, "TASK": -0.042, "LAK": -0.032}, {"member": "I", "note": "In HSE06, TASK and LAK it has a moment. In HSE06, r²SCAN, TASK and LAK its carriers are neither clearly free nor clearly bound. In TASK a band edge isn't well defined. In TASK the undoped host has a valley further into the gap than the edge that is followed.", "HSE06": -0.091, "r²SCAN": -0.076, "LAK": -0.067}], "agreement": {"margin": 0.01, "all methods": {"on_each_member's_sign": {"agree": 7, "disagree": 0, "too_close_to_tell": 4}, "on_each_pair's_order": {"agree": 42, "disagree": 2, "too_close_to_tell": 11}}, "LAK against r²SCAN": {"on_each_member's_sign": {"agree": 9, "disagree": 0, "too_close_to_tell": 2}, "on_each_pair's_order": {"agree": 47, "disagree": 0, "too_close_to_tell": 8}, "mean_difference": 0.00236, "mean_absolute_difference_as_percent_of_the_mean_size": 14.4, "mean_absolute_difference_in_changes_between_members_as_percent_of_their_mean_size": 25.4}, "HSE06 against r²SCAN": {"on_each_member's_sign": {"agree": 8, "disagree": 0, "too_close_to_tell": 1}, "on_each_pair's_order": {"agree": 25, "disagree": 2, "too_close_to_tell": 9}, "mean_difference": -0.0167, "mean_absolute_difference_as_percent_of_the_mean_size": 65.1, "mean_absolute_difference_in_changes_between_members_as_percent_of_their_mean_size": 128.6}, "TASK against r²SCAN": {"on_each_member's_sign": {"agree": 5, "disagree": 0, "too_close_to_tell": 3}, "on_each_pair's_order": {"agree": 24, "disagree": 0, "too_close_to_tell": 4}, "mean_difference": -0.00363, "mean_absolute_difference_as_percent_of_the_mean_size": 33.0, "mean_absolute_difference_in_changes_between_members_as_percent_of_their_mean_size": 45.3}}}, {"quantity": "the change in the gap once the lattice is free, in eV", "methods_and_checks": ["Plane-wave PAW calculations in VASP 6.6.1 (our patched build) of ordered supercells with the undoped lattice, on r²SCAN's structures (with rVV10 in a layered host), with no spin–orbit coupling. Our own script unfolds their bands onto the host's. None of these functionals has the carriers' dynamical screening, which narrows a real doped crystal's gap, and only the hybrid has part of their exchange. The gap's narrowing by carriers missed our check: for Si in β-Ga₂O₃ and Zn in GaAs, HSE06 gave only about 12% of that inferred from measurements, and the meta-GGAs about 5%. It missed our check on the differences between one host's dopants. The array's shape matters. For 147 dopants in two shapes of cell, scaled to one concentration, r²SCAN's change of gap differed by a median of 0.012 eV (28% of it), and for one in ten by over 0.04 eV, or more than its own size. The edges are the host's own, at Γ and at 0.53 of the way from Γ to K, and each is the mean of any states that the dopant splits, at one k-point of the cell. Its own states, a split-off one or another valley may lie further into the gap. To that is added the undoped host's change of gap, in r²SCAN+rVV10, under the strain that would free the doped cell."], "members": [{"member": "C", "note": "In r²SCAN, TASK and LAK a band edge isn't well defined. In HSE06 other states lie between the host's edges, so the cell's own gap is narrower. In TASK the undoped host has a valley further into the gap than the edge that is followed.", "HSE06": 0.233}, {"member": "N", "note": "In HSE06 its carriers are neither clearly free nor clearly bound. In HSE06 a band edge isn't well defined. In TASK the undoped host has a valley further into the gap than the edge that is followed. In r²SCAN, TASK and LAK it mixes so much with the band that its mass is rough.", "r²SCAN": -0.127, "TASK": -0.146, "LAK": -0.132}, {"member": "O", "note": "In HSE06, r²SCAN, TASK and LAK other states lie between the host's edges, so the cell's own gap is narrower. In TASK the undoped host has a valley further into the gap than the edge that is followed.", "HSE06": 0.024, "r²SCAN": 0.022, "TASK": 0.018, "LAK": 0.02}, {"member": "F", "note": "It lowers its site's symmetry to the point group m. Another site or form lies close, and the other methods might prefer it. In r²SCAN, TASK and LAK it has a moment. In r²SCAN, TASK and LAK other states lie between the host's edges, so the cell's own gap is narrower. In TASK the undoped host has a valley further into the gap than the edge that is followed.", "r²SCAN": 0.006, "TASK": 0.017, "LAK": 0.014}, {"member": "Si", "note": "In HSE06, r²SCAN, TASK and LAK a band edge isn't well defined. In TASK the undoped host has a valley further into the gap than the edge that is followed."}, {"member": "P", "note": "In TASK the undoped host has a valley further into the gap than the edge that is followed.", "HSE06": -0.199, "r²SCAN": -0.124, "TASK": -0.14, "LAK": -0.127}, {"member": "Cl", "note": "It lowers its site's symmetry to the point group m. Another site or form lies close, and the other methods might prefer it. In HSE06, r²SCAN, TASK and LAK it has a moment. In HSE06, r²SCAN, TASK and LAK other states lie between the host's edges, so the cell's own gap is narrower. In TASK the undoped host has a valley further into the gap than the edge that is followed.", "HSE06": -0.009, "r²SCAN": -0.035, "TASK": 0.006, "LAK": -0.009}, {"member": "Ge", "note": "In HSE06, r²SCAN, TASK and LAK a band edge isn't well defined. In TASK the undoped host has a valley further into the gap than the edge that is followed."}, {"member": "As", "note": "In TASK the undoped host has a valley further into the gap than the edge that is followed.", "HSE06": -0.17, "r²SCAN": -0.104, "TASK": -0.119, "LAK": -0.109}, {"member": "Se", "note": "In TASK a band edge isn't well defined. In TASK the undoped host has a valley further into the gap than the edge that is followed.", "HSE06": -0.004, "r²SCAN": 0.0, "LAK": 0.001}, {"member": "Br", "note": "Another site or form lies close, and the other methods might prefer it. In HSE06, r²SCAN, TASK and LAK it has a moment. In HSE06, r²SCAN and TASK its carriers are neither clearly free nor clearly bound. In TASK a band edge isn't well defined. In TASK the undoped host has a valley further into the gap than the edge that is followed.", "HSE06": -0.005, "r²SCAN": -0.042, "LAK": -0.035}, {"member": "Sb", "note": "In HSE06 its carriers are neither clearly free nor clearly bound. In TASK the undoped host has a valley further into the gap than the edge that is followed.", "HSE06": -0.132, "r²SCAN": -0.084, "TASK": -0.104, "LAK": -0.097}, {"member": "Te", "note": "In TASK other states lie between the host's edges, so the cell's own gap is narrower. In TASK the undoped host has a valley further into the gap than the edge that is followed.", "HSE06": -0.002, "r²SCAN": 0.007, "TASK": -0.001, "LAK": 0.009}, {"member": "I", "note": "In HSE06, TASK and LAK it has a moment. In HSE06, r²SCAN, TASK and LAK its carriers are neither clearly free nor clearly bound. In TASK a band edge isn't well defined. In TASK the undoped host has a valley further into the gap than the edge that is followed.", "HSE06": -0.042, "r²SCAN": -0.027, "LAK": -0.018}], "agreement": {"margin": 0.01, "all methods": {"on_each_member's_sign": {"agree": 6, "disagree": 0, "too_close_to_tell": 5}, "on_each_pair's_order": {"agree": 43, "disagree": 1, "too_close_to_tell": 11}}, "LAK against r²SCAN": {"on_each_member's_sign": {"agree": 7, "disagree": 0, "too_close_to_tell": 4}, "on_each_pair's_order": {"agree": 47, "disagree": 0, "too_close_to_tell": 8}, "mean_difference": 0.00227, "mean_absolute_difference_as_percent_of_the_mean_size": 14.0, "mean_absolute_difference_in_changes_between_members_as_percent_of_their_mean_size": 17.6}, "HSE06 against r²SCAN": {"on_each_member's_sign": {"agree": 5, "disagree": 0, "too_close_to_tell": 4}, "on_each_pair's_order": {"agree": 28, "disagree": 1, "too_close_to_tell": 7}, "mean_difference": -0.0169, "mean_absolute_difference_as_percent_of_the_mean_size": 63.4, "mean_absolute_difference_in_changes_between_members_as_percent_of_their_mean_size": 75.9}, "TASK against r²SCAN": {"on_each_member's_sign": {"agree": 5, "disagree": 0, "too_close_to_tell": 3}, "on_each_pair's_order": {"agree": 24, "disagree": 0, "too_close_to_tell": 4}, "mean_difference": -0.00375, "mean_absolute_difference_as_percent_of_the_mean_size": 26.3, "mean_absolute_difference_in_changes_between_members_as_percent_of_their_mean_size": 29.9}}}, {"quantity": "the lattice's mean linear strain over the dopants' density, in Å³", "methods_and_checks": ["r²SCAN+rVV10 in VASP 6.6.1 (our patched build): the stress of an ordered supercell, relaxed at the undoped lattice, over the host's stiffness. Against measured lattices, for 17 dopants in Si, Ge, diamond, GaAs, GaSb and two oxides, the median error in the strain over the dopants' density was 0.25 Å³, or 9%, with every sign right, which passed our check. In those oxides, Nb's in SrTiO₃ was 1% too large, and Sn's in In₂O₃ 37% too small. It has no layered host."], "members": [{"member": "C", "note": "In r²SCAN, TASK and LAK a band edge isn't well defined. In HSE06 other states lie between the host's edges, so the cell's own gap is narrower. In TASK the undoped host has a valley further into the gap than the edge that is followed.", "r²SCAN+rVV10": -1.02}, {"member": "N", "note": "In HSE06 its carriers are neither clearly free nor clearly bound. In HSE06 a band edge isn't well defined. In TASK the undoped host has a valley further into the gap than the edge that is followed. In r²SCAN, TASK and LAK it mixes so much with the band that its mass is rough.", "r²SCAN+rVV10": -3.03}, {"member": "O", "note": "In HSE06, r²SCAN, TASK and LAK other states lie between the host's edges, so the cell's own gap is narrower. In TASK the undoped host has a valley further into the gap than the edge that is followed.", "r²SCAN+rVV10": -2.15}, {"member": "F", "note": "It lowers its site's symmetry to the point group m. Another site or form lies close, and the other methods might prefer it. In r²SCAN, TASK and LAK it has a moment. In r²SCAN, TASK and LAK other states lie between the host's edges, so the cell's own gap is narrower. In TASK the undoped host has a valley further into the gap than the edge that is followed.", "r²SCAN+rVV10": -1.14}, {"member": "Si", "note": "In HSE06, r²SCAN, TASK and LAK a band edge isn't well defined. In TASK the undoped host has a valley further into the gap than the edge that is followed.", "r²SCAN+rVV10": -2.07}, {"member": "P", "note": "In TASK the undoped host has a valley further into the gap than the edge that is followed.", "r²SCAN+rVV10": -2.23}, {"member": "Cl", "note": "It lowers its site's symmetry to the point group m. Another site or form lies close, and the other methods might prefer it. In HSE06, r²SCAN, TASK and LAK it has a moment. In HSE06, r²SCAN, TASK and LAK other states lie between the host's edges, so the cell's own gap is narrower. In TASK the undoped host has a valley further into the gap than the edge that is followed.", "r²SCAN+rVV10": 1.08}, {"member": "Ge", "note": "In HSE06, r²SCAN, TASK and LAK a band edge isn't well defined. In TASK the undoped host has a valley further into the gap than the edge that is followed.", "r²SCAN+rVV10": -2.41}, {"member": "As", "note": "In TASK the undoped host has a valley further into the gap than the edge that is followed.", "r²SCAN+rVV10": -1.24}, {"member": "Se", "note": "In TASK a band edge isn't well defined. In TASK the undoped host has a valley further into the gap than the edge that is followed.", "r²SCAN+rVV10": 1.49}, {"member": "Br", "note": "Another site or form lies close, and the other methods might prefer it. In HSE06, r²SCAN, TASK and LAK it has a moment. In HSE06, r²SCAN and TASK its carriers are neither clearly free nor clearly bound. In TASK a band edge isn't well defined. In TASK the undoped host has a valley further into the gap than the edge that is followed.", "r²SCAN+rVV10": 2.13}, {"member": "Sb", "note": "In HSE06 its carriers are neither clearly free nor clearly bound. In TASK the undoped host has a valley further into the gap than the edge that is followed.", "r²SCAN+rVV10": 2.17}, {"member": "Te", "note": "In TASK other states lie between the host's edges, so the cell's own gap is narrower. In TASK the undoped host has a valley further into the gap than the edge that is followed.", "r²SCAN+rVV10": 5.21}, {"member": "I", "note": "In HSE06, TASK and LAK it has a moment. In HSE06, r²SCAN, TASK and LAK its carriers are neither clearly free nor clearly bound. In TASK a band edge isn't well defined. In TASK the undoped host has a valley further into the gap than the edge that is followed.", "r²SCAN+rVV10": 5.77}]}, {"quantity": "the strain across c over the dopants' density, in Å³", "methods_and_checks": ["r²SCAN+rVV10 in VASP 6.6.1 (our patched build): the stress of an ordered supercell, relaxed at the undoped lattice, over the host's stiffness. Against measured lattices, for 17 dopants in Si, Ge, diamond, GaAs, GaSb and two oxides, the median error in the strain over the dopants' density was 0.25 Å³, or 9%, with every sign right, which passed our check. In those oxides, Nb's in SrTiO₃ was 1% too large, and Sn's in In₂O₃ 37% too small. It has no layered host."], "members": [{"member": "C", "note": "In r²SCAN, TASK and LAK a band edge isn't well defined. In HSE06 other states lie between the host's edges, so the cell's own gap is narrower. In TASK the undoped host has a valley further into the gap than the edge that is followed.", "r²SCAN+rVV10": 0.05}, {"member": "N", "note": "In HSE06 its carriers are neither clearly free nor clearly bound. In HSE06 a band edge isn't well defined. In TASK the undoped host has a valley further into the gap than the edge that is followed. In r²SCAN, TASK and LAK it mixes so much with the band that its mass is rough.", "r²SCAN+rVV10": -1.36}, {"member": "O", "note": "In HSE06, r²SCAN, TASK and LAK other states lie between the host's edges, so the cell's own gap is narrower. In TASK the undoped host has a valley further into the gap than the edge that is followed.", "r²SCAN+rVV10": -3.71}, {"member": "F", "note": "It lowers its site's symmetry to the point group m. Another site or form lies close, and the other methods might prefer it. In r²SCAN, TASK and LAK it has a moment. In r²SCAN, TASK and LAK other states lie between the host's edges, so the cell's own gap is narrower. In TASK the undoped host has a valley further into the gap than the edge that is followed.", "r²SCAN+rVV10": -1.13}, {"member": "Si", "note": "In HSE06, r²SCAN, TASK and LAK a band edge isn't well defined. In TASK the undoped host has a valley further into the gap than the edge that is followed.", "r²SCAN+rVV10": 3.55}, {"member": "P", "note": "In TASK the undoped host has a valley further into the gap than the edge that is followed.", "r²SCAN+rVV10": 2.37}, {"member": "Cl", "note": "It lowers its site's symmetry to the point group m. Another site or form lies close, and the other methods might prefer it. In HSE06, r²SCAN, TASK and LAK it has a moment. In HSE06, r²SCAN, TASK and LAK other states lie between the host's edges, so the cell's own gap is narrower. In TASK the undoped host has a valley further into the gap than the edge that is followed.", "r²SCAN+rVV10": 0.96}, {"member": "Ge", "note": "In HSE06, r²SCAN, TASK and LAK a band edge isn't well defined. In TASK the undoped host has a valley further into the gap than the edge that is followed.", "r²SCAN+rVV10": 4.06}, {"member": "As", "note": "In TASK the undoped host has a valley further into the gap than the edge that is followed.", "r²SCAN+rVV10": 3.11}, {"member": "Se", "note": "In TASK a band edge isn't well defined. In TASK the undoped host has a valley further into the gap than the edge that is followed.", "r²SCAN+rVV10": 1.03}, {"member": "Br", "note": "Another site or form lies close, and the other methods might prefer it. In HSE06, r²SCAN, TASK and LAK it has a moment. In HSE06, r²SCAN and TASK its carriers are neither clearly free nor clearly bound. In TASK a band edge isn't well defined. In TASK the undoped host has a valley further into the gap than the edge that is followed.", "r²SCAN+rVV10": 1.49}, {"member": "Sb", "note": "In HSE06 its carriers are neither clearly free nor clearly bound. In TASK the undoped host has a valley further into the gap than the edge that is followed.", "r²SCAN+rVV10": 4.09}, {"member": "Te", "note": "In TASK other states lie between the host's edges, so the cell's own gap is narrower. In TASK the undoped host has a valley further into the gap than the edge that is followed.", "r²SCAN+rVV10": 2.49}, {"member": "I", "note": "In HSE06, TASK and LAK it has a moment. In HSE06, r²SCAN, TASK and LAK its carriers are neither clearly free nor clearly bound. In TASK a band edge isn't well defined. In TASK the undoped host has a valley further into the gap than the edge that is followed.", "r²SCAN+rVV10": 2.35}]}, {"quantity": "the strain along c over the dopants' density, in Å³", "methods_and_checks": ["r²SCAN+rVV10 in VASP 6.6.1 (our patched build): the stress of an ordered supercell, relaxed at the undoped lattice, over the host's stiffness. Against measured lattices, for 17 dopants in Si, Ge, diamond, GaAs, GaSb and two oxides, the median error in the strain over the dopants' density was 0.25 Å³, or 9%, with every sign right, which passed our check. In those oxides, Nb's in SrTiO₃ was 1% too large, and Sn's in In₂O₃ 37% too small. It has no layered host."], "members": [{"member": "C", "note": "In r²SCAN, TASK and LAK a band edge isn't well defined. In HSE06 other states lie between the host's edges, so the cell's own gap is narrower. In TASK the undoped host has a valley further into the gap than the edge that is followed.", "r²SCAN+rVV10": -3.16}, {"member": "N", "note": "In HSE06 its carriers are neither clearly free nor clearly bound. In HSE06 a band edge isn't well defined. In TASK the undoped host has a valley further into the gap than the edge that is followed. In r²SCAN, TASK and LAK it mixes so much with the band that its mass is rough.", "r²SCAN+rVV10": -6.37}, {"member": "O", "note": "In HSE06, r²SCAN, TASK and LAK other states lie between the host's edges, so the cell's own gap is narrower. In TASK the undoped host has a valley further into the gap than the edge that is followed.", "r²SCAN+rVV10": 0.96}, {"member": "F", "note": "It lowers its site's symmetry to the point group m. Another site or form lies close, and the other methods might prefer it. In r²SCAN, TASK and LAK it has a moment. In r²SCAN, TASK and LAK other states lie between the host's edges, so the cell's own gap is narrower. In TASK the undoped host has a valley further into the gap than the edge that is followed.", "r²SCAN+rVV10": -1.17}, {"member": "Si", "note": "In HSE06, r²SCAN, TASK and LAK a band edge isn't well defined. In TASK the undoped host has a valley further into the gap than the edge that is followed.", "r²SCAN+rVV10": -13.31}, {"member": "P", "note": "In TASK the undoped host has a valley further into the gap than the edge that is followed.", "r²SCAN+rVV10": -11.44}, {"member": "Cl", "note": "It lowers its site's symmetry to the point group m. Another site or form lies close, and the other methods might prefer it. In HSE06, r²SCAN, TASK and LAK it has a moment. In HSE06, r²SCAN, TASK and LAK other states lie between the host's edges, so the cell's own gap is narrower. In TASK the undoped host has a valley further into the gap than the edge that is followed.", "r²SCAN+rVV10": 1.31}, {"member": "Ge", "note": "In HSE06, r²SCAN, TASK and LAK a band edge isn't well defined. In TASK the undoped host has a valley further into the gap than the edge that is followed.", "r²SCAN+rVV10": -15.37}, {"member": "As", "note": "In TASK the undoped host has a valley further into the gap than the edge that is followed.", "r²SCAN+rVV10": -9.94}, {"member": "Se", "note": "In TASK a band edge isn't well defined. In TASK the undoped host has a valley further into the gap than the edge that is followed.", "r²SCAN+rVV10": 2.41}, {"member": "Br", "note": "Another site or form lies close, and the other methods might prefer it. In HSE06, r²SCAN, TASK and LAK it has a moment. In HSE06, r²SCAN and TASK its carriers are neither clearly free nor clearly bound. In TASK a band edge isn't well defined. In TASK the undoped host has a valley further into the gap than the edge that is followed.", "r²SCAN+rVV10": 3.41}, {"member": "Sb", "note": "In HSE06 its carriers are neither clearly free nor clearly bound. In TASK the undoped host has a valley further into the gap than the edge that is followed.", "r²SCAN+rVV10": -1.68}, {"member": "Te", "note": "In TASK other states lie between the host's edges, so the cell's own gap is narrower. In TASK the undoped host has a valley further into the gap than the edge that is followed.", "r²SCAN+rVV10": 10.65}, {"member": "I", "note": "In HSE06, TASK and LAK it has a moment. In HSE06, r²SCAN, TASK and LAK its carriers are neither clearly free nor clearly bound. In TASK a band edge isn't well defined. In TASK the undoped host has a valley further into the gap than the edge that is followed.", "r²SCAN+rVV10": 12.6}]}, {"quantity": "the scattering potential for holes, in eV Å³", "methods_and_checks": ["Plane-wave PAW calculations in VASP 6.6.1 (our patched build) of ordered supercells with the undoped lattice, on r²SCAN's structures (with rVV10 in a layered host), with no spin–orbit coupling. Our own script unfolds their bands onto the host's. The array folds host states near the valence edge onto each other, and the dopant's self-consistent potential mixes them. The scattering potential is the root-mean-square matrix element between those that first become nearly level, about 0.62 eV from the edge and 0.66 Å⁻¹ apart, times the cell's volume. Where a second band is nearly level at the same wavevector, the mean includes the element with it too, which may be zero by symmetry. In the Born approximation the rate of scattering between them goes as its square. It isn't a mobility, and says nothing of scattering between other states. It's left out where the dopant mixes them strongly with further levels. It hasn't been checked against measurements."], "members": [{"member": "C", "note": "In r²SCAN, TASK and LAK a band edge isn't well defined. In HSE06 other states lie between the host's edges, so the cell's own gap is narrower. In TASK the undoped host has a valley further into the gap than the edge that is followed.", "HSE06": 120.0}, {"member": "P", "note": "In TASK the undoped host has a valley further into the gap than the edge that is followed.", "HSE06": 130.0, "r²SCAN": 100.0, "TASK": 110.0, "LAK": 99.0}, {"member": "As", "note": "In TASK the undoped host has a valley further into the gap than the edge that is followed.", "HSE06": 65.0, "r²SCAN": 47.0, "TASK": 46.0, "LAK": 46.0}], "agreement": {"margin": 10.0, "all methods": {"on_each_member's_sign": {"agree": 2, "disagree": 0}, "on_each_pair's_order": {"agree": 1, "disagree": 0}}, "r²SCAN against HSE06": {"on_each_member's_sign": {"agree": 2, "disagree": 0}, "on_each_pair's_order": {"agree": 1, "disagree": 0}, "mean_difference": -24.0, "mean_absolute_difference_as_percent_of_the_mean_size": 24.6, "mean_absolute_difference_in_changes_between_members_as_percent_of_their_mean_size": 18.5}, "TASK against HSE06": {"on_each_member's_sign": {"agree": 2, "disagree": 0}, "on_each_pair's_order": {"agree": 1, "disagree": 0}, "mean_difference": -19.5, "mean_absolute_difference_as_percent_of_the_mean_size": 20.0, "mean_absolute_difference_in_changes_between_members_as_percent_of_their_mean_size": 1.5}, "LAK against HSE06": {"on_each_member's_sign": {"agree": 2, "disagree": 0}, "on_each_pair's_order": {"agree": 1, "disagree": 0}, "mean_difference": -25.0, "mean_absolute_difference_as_percent_of_the_mean_size": 25.6, "mean_absolute_difference_in_changes_between_members_as_percent_of_their_mean_size": 18.5}}}, {"quantity": "the Fermi level's depth into the valence band, in eV", "methods_and_checks": ["Plane-wave PAW calculations in VASP 6.6.1 (our patched build) of ordered supercells with the undoped lattice, on r²SCAN's structures (with rVV10 in a layered host), with no spin–orbit coupling. Our own script unfolds their bands onto the host's. The rise of the absorption edge, or of the Fermi level over the valence edge, missed our check: for 10 donors in oxides and GaN, HSE06's was always above the measured one, by a median of 0.24 eV, or 82%, and the meta-GGAs' by 0.23 to 0.29 eV. It had the right order in 39 of the 41 pairs of one lab's samples that differ by over 0.05 eV. Between two shapes of cell, for 120 donors and acceptors in r²SCAN, the dopant's effect on the Fermi level differed by a median of 0.006 eV (2% of its depth), and for one in ten by over 0.04 eV (9%). Its effect on the mass differed by under 4% of the mass for nine in ten. "], "members": [{"member": "N", "note": "In HSE06 its carriers are neither clearly free nor clearly bound. In HSE06 a band edge isn't well defined. In TASK the undoped host has a valley further into the gap than the edge that is followed. In r²SCAN, TASK and LAK it mixes so much with the band that its mass is rough.", "r²SCAN": 0.307, "TASK": 0.328, "LAK": 0.314}, {"member": "P", "note": "In TASK the undoped host has a valley further into the gap than the edge that is followed.", "HSE06": 0.392, "r²SCAN": 0.353, "TASK": 0.368, "LAK": 0.36}, {"member": "As", "note": "In TASK the undoped host has a valley further into the gap than the edge that is followed.", "HSE06": 0.403, "r²SCAN": 0.361, "TASK": 0.378, "LAK": 0.366}, {"member": "Sb", "note": "In HSE06 its carriers are neither clearly free nor clearly bound. In TASK the undoped host has a valley further into the gap than the edge that is followed.", "r²SCAN": 0.344, "TASK": 0.358, "LAK": 0.348}], "agreement": {"margin": 0.03, "all methods": {"on_each_member's_sign": {"agree": 4, "disagree": 0}, "on_each_pair's_order": {"agree": 2, "disagree": 0, "too_close_to_tell": 4}}, "TASK against r²SCAN": {"on_each_member's_sign": {"agree": 4, "disagree": 0}, "on_each_pair's_order": {"agree": 2, "disagree": 0, "too_close_to_tell": 4}, "mean_difference": 0.0168, "mean_absolute_difference_as_percent_of_the_mean_size": 4.9, "mean_absolute_difference_in_changes_between_members_as_percent_of_their_mean_size": null}, "LAK against r²SCAN": {"on_each_member's_sign": {"agree": 4, "disagree": 0}, "on_each_pair's_order": {"agree": 3, "disagree": 0, "too_close_to_tell": 3}, "mean_difference": 0.00575, "mean_absolute_difference_as_percent_of_the_mean_size": 1.7, "mean_absolute_difference_in_changes_between_members_as_percent_of_their_mean_size": null}, "HSE06 against r²SCAN": {"on_each_member's_sign": {"agree": 2, "disagree": 0}, "on_each_pair's_order": {"agree": 0, "disagree": 0, "too_close_to_tell": 1}, "mean_difference": 0.0405, "mean_absolute_difference_as_percent_of_the_mean_size": 11.3, "mean_absolute_difference_in_changes_between_members_as_percent_of_their_mean_size": null}}}, {"quantity": "the holes' optical mass, in free electron masses", "methods_and_checks": ["Plane-wave PAW calculations in VASP 6.6.1 (our patched build) of ordered supercells with the undoped lattice, on r²SCAN's structures (with rVV10 in a layered host), with no spin–orbit coupling. Our own script unfolds their bands onto the host's. The masses missed our check against measured plasma energies: for 10 pairs of host and dopant, HSE06's median error was 32%, and the meta-GGAs' 19 to 34%. In HSE06, Mo in In₂O₃ got no mass, and counts as a miss. P in Ge was within 1%, Sn in In₂O₃ about 10% too light, C in GaAs 45% too heavy, and Nb in SrTiO₃ 65% too light. Two labs' masses for Al in ZnO themselves differ by a factor of 1.8. Between two shapes of cell, for 120 donors and acceptors in r²SCAN, the dopant's effect on the Fermi level differed by a median of 0.006 eV (2% of its depth), and for one in ten by over 0.04 eV (9%). Its effect on the mass differed by under 4% of the mass for nine in ten."], "members": [{"member": "N", "note": "In HSE06 its carriers are neither clearly free nor clearly bound. In HSE06 a band edge isn't well defined. In TASK the undoped host has a valley further into the gap than the edge that is followed. In r²SCAN, TASK and LAK it mixes so much with the band that its mass is rough.", "r²SCAN": 0.977, "TASK": 0.911, "LAK": 0.959}, {"member": "P", "note": "In TASK the undoped host has a valley further into the gap than the edge that is followed.", "HSE06": 0.788, "r²SCAN": 0.881, "TASK": 0.842, "LAK": 0.867}, {"member": "As", "note": "In TASK the undoped host has a valley further into the gap than the edge that is followed.", "HSE06": 0.784, "r²SCAN": 0.873, "TASK": 0.833, "LAK": 0.864}, {"member": "Sb", "note": "In HSE06 its carriers are neither clearly free nor clearly bound. In TASK the undoped host has a valley further into the gap than the edge that is followed.", "r²SCAN": 0.978, "TASK": 0.942, "LAK": 0.956}], "agreement": {"margin": 0.08, "all methods": {"on_each_member's_sign": {"agree": 4, "disagree": 0}, "on_each_pair's_order": {"agree": 2, "disagree": 0, "too_close_to_tell": 4}}, "TASK against r²SCAN": {"on_each_member's_sign": {"agree": 4, "disagree": 0}, "on_each_pair's_order": {"agree": 2, "disagree": 0, "too_close_to_tell": 4}, "mean_difference": -0.0453, "mean_absolute_difference_as_percent_of_the_mean_size": 4.9, "mean_absolute_difference_in_changes_between_members_as_percent_of_their_mean_size": null}, "LAK against r²SCAN": {"on_each_member's_sign": {"agree": 4, "disagree": 0}, "on_each_pair's_order": {"agree": 4, "disagree": 0, "too_close_to_tell": 2}, "mean_difference": -0.0158, "mean_absolute_difference_as_percent_of_the_mean_size": 1.7, "mean_absolute_difference_in_changes_between_members_as_percent_of_their_mean_size": null}, "HSE06 against r²SCAN": {"on_each_member's_sign": {"agree": 2, "disagree": 0}, "on_each_pair's_order": {"agree": 0, "disagree": 0, "too_close_to_tell": 1}, "mean_difference": -0.091, "mean_absolute_difference_as_percent_of_the_mean_size": 10.4, "mean_absolute_difference_in_changes_between_members_as_percent_of_their_mean_size": null}}}, {"quantity": "the holes' optical mass over that of the undoped host's rigid bands with as many, less one, in %", "methods_and_checks": ["Plane-wave PAW calculations in VASP 6.6.1 (our patched build) of ordered supercells with the undoped lattice, on r²SCAN's structures (with rVV10 in a layered host), with no spin–orbit coupling. Our own script unfolds their bands onto the host's. Between two shapes of cell, for 120 donors and acceptors in r²SCAN, the dopant's effect on the Fermi level differed by a median of 0.006 eV (2% of its depth), and for one in ten by over 0.04 eV (9%). Its effect on the mass differed by under 4% of the mass for nine in ten."], "members": [{"member": "N", "note": "In HSE06 its carriers are neither clearly free nor clearly bound. In HSE06 a band edge isn't well defined. In TASK the undoped host has a valley further into the gap than the edge that is followed. In r²SCAN, TASK and LAK it mixes so much with the band that its mass is rough.", "r²SCAN": 16.0, "TASK": 13.0, "LAK": 15.0}, {"member": "P", "note": "In TASK the undoped host has a valley further into the gap than the edge that is followed.", "HSE06": 0.0, "r²SCAN": 5.0, "TASK": 5.0, "LAK": 4.0}, {"member": "As", "note": "In TASK the undoped host has a valley further into the gap than the edge that is followed.", "HSE06": 0.0, "r²SCAN": 4.0, "TASK": 4.0, "LAK": 4.0}, {"member": "Sb", "note": "In HSE06 its carriers are neither clearly free nor clearly bound. In TASK the undoped host has a valley further into the gap than the edge that is followed.", "r²SCAN": 17.0, "TASK": 17.0, "LAK": 15.0}], "agreement": {"margin": 8.0, "all methods": {"on_each_member's_sign": {"agree": 2, "disagree": 0, "too_close_to_tell": 2}, "on_each_pair's_order": {"agree": 3, "disagree": 0, "too_close_to_tell": 3}}, "TASK against r²SCAN": {"on_each_member's_sign": {"agree": 2, "disagree": 0, "too_close_to_tell": 2}, "on_each_pair's_order": {"agree": 3, "disagree": 0, "too_close_to_tell": 3}, "mean_difference": -0.75, "mean_absolute_difference_as_percent_of_the_mean_size": 7.1, "mean_absolute_difference_in_changes_between_members_as_percent_of_their_mean_size": 18.0}, "LAK against r²SCAN": {"on_each_member's_sign": {"agree": 2, "disagree": 0, "too_close_to_tell": 2}, "on_each_pair's_order": {"agree": 4, "disagree": 0, "too_close_to_tell": 2}, "mean_difference": -1.0, "mean_absolute_difference_as_percent_of_the_mean_size": 9.5, "mean_absolute_difference_in_changes_between_members_as_percent_of_their_mean_size": 12.0}, "HSE06 against r²SCAN": {"on_each_member's_sign": {"agree": 0, "disagree": 0, "too_close_to_tell": 2}, "on_each_pair's_order": {"agree": 0, "disagree": 0, "too_close_to_tell": 1}, "mean_difference": -4.5, "mean_absolute_difference_as_percent_of_the_mean_size": null, "mean_absolute_difference_in_changes_between_members_as_percent_of_their_mean_size": null}}}]}